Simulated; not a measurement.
{"film": "amorphous In–Zn oxide (In:Zn = 2:1)", "defect": "an oxygen vacancy", "method": "Plane-wave PAW DFT in VASP 6.6.1, with the potentials In_d, Ga_d_GW, Zn, O and H, at 450 eV, in a periodic amorphous cell of about 72 metal atoms, made self-consistent at the one k-point (¼, ¼, ¼). Each run begins with a rough one in PBEsol, which in a charged cell gives a BRMIX warning, as it starts from neutral atoms. Every run is a single point at a structure that r²SCAN relaxed in our DFT code, in a cell that a learned potential had quenched. A defect's structure is a minimum from a search about one site. It needn't be the lowest there, nor its charge the stable one. The cell has one defect for about 100 O, and a uniform background cancels any charge. Its O are matched to the perfect film's by the least movement, which also names any vacant site, and a distance from the defect is from the nearest of that site and its H. r²SCAN and LAK are meta-GGAs, and HSE06 is a screened hybrid. A quadrupole coupling, as NMR sees it, is C_Q = eQV_zz/h, where V_zz is the largest principal value in size of the electric field gradient at the nucleus, with the atoms at rest and no spin. η is that tensor's asymmetry, from 0 to 1, and near 1 the sign of C_Q means little. Q is 2.85783 for ²H, −25.58 for ¹⁷O, 772 for ¹¹⁵In, 107 for ⁷¹Ga and 122 for ⁶⁷Zn, in mb (Pyykkö, Mol. Phys. 116, 1328, 2018), the last good to 8%. The cores are frozen, so their polarisation is left out. The atoms described are any H, any hydroxyl's O, the nearest metal to any H on metal and, where electrons are trapped, the nearby metal or pair of metals whose spheres gain most s electrons in r²SCAN. Beside an H, those must also match the metals that hold the electrons in our DFT code. If that leaves no O or no metal, the most changed one is added, which is that within 4 Å whose 1s level the defect moves most, up or down. In, Ga and Zn count as bonded to O within 2.65, 2.35 and 2.5 Å, and to H within 2.45, 2.2 and 2.25, and H to O within 1.3.", "film's_making": "The film is modelled by 8 cubic, periodic and stoichiometric cells of 168 atoms, with no surface and no hydrogen of their own. A learned potential cooled each from a melt, at 30 K/ps from 1,900 to 700 K, at no pressure. Most compositions were cooled more slowly, but those like this one then tend to crystallise. r²SCAN relaxed the cells to zero pressure, though a cube keeps a shear stress of about 1 GPa, and aged them: it put a vacancy (neutral, and +2) or a proton at each O, or a hydride beside each metal atom, relaxed, undid that and relaxed again, and kept any form that was over 0.04 eV lower with no O–O or metal–metal bond. A wider search can still find lower ones. A sputtered or ALD film isn't made so, and its structure may differ.", "known_errors": "Against PySCF's r²SCAN with all electrons in 11 small molecules, the gradients at In, Ga and Zn were on average 10 to 12% too small with the usual potentials, and 2 to 4% with semicore ones, which free the next s and p shells. With either they were about 4% too small at O, and 3% too large at H. In four cells of amorphous InGaZnO₄, semicore potentials raised In's by 10%, Ga's by 9% and Zn's by 4%. No value here is corrected for that. In five defects' cells with the usual potentials, a cutoff of 600 eV or four k-points moved an element's in r²SCAN by under 1% on average. No larger cell was tried, and no second code has repeated a film.", "lab_check": "Against seven measured couplings of Zn, Ga and O in crystalline oxides and hydroxides, r²SCAN's median miss was 20%, which misses our bar of 15%, LAK's 20% and HSE06's 18%. r²SCAN's were 20 to 26% too small at three Ga, 43% at the one Zn, and up to 17% too large at three O. With semicore potentials, which we tried afterwards, its median miss was 18%. We found none at In or H, or in a film.", "series": "Quadrupole couplings: oxygen vacancies in amorphous In–Zn oxide (In:Zn = 2:1)", "cell": {"name": "cell 8, site 105", "atoms_with_no_defect": "In48 Zn24 O96", "side_Å": 13.08, "film's_density_g/cm³": 6.48}, "charge": "0", "metals_about_the_vacant_site_in_the_perfect_film": "In4", "atoms_within_4_Å_of_the_defect_or_described_below,_by_their_numbers_in_this_cell,_xyz_in_Å": "the vacant site: 0.00 0.00 0.00; In 2: -0.25 -1.45 -1.36; In 10: -1.24 1.29 0.92; O 160: 0.62 0.63 2.18; O 142: 1.65 -1.70 -0.47; In 42: 2.24 -0.29 1.06; O 153: -0.45 0.33 -2.46; O 124: 2.26 1.09 -0.47; In 20: 0.57 1.96 -1.54; O 122: -2.34 -1.52 -0.68; O 85: -2.06 -0.33 2.08; O 157: 0.10 -2.22 2.40; In 33: -1.94 -2.40 1.28; O 149: -2.89 1.61 -0.51; O 82: -0.51 -3.38 -0.06; In 18: -0.47 -0.58 3.61; In 45: 1.43 -3.39 0.90; In 3: -3.51 0.05 -1.74", "about_this_form": ["In r²SCAN this form's highest filled level lies over the conduction edge or within 0.3 eV of it, so in a larger cell the band may take its electrons.", "The film doesn't go back once this defect is undone, so its changes include a lasting rearrangement."], "nuclei": [{"nucleus": "¹⁷O of atom 142", "is": "the most changed O within 4 Å", "neighbours_(and_how_many_O_each_metal_has)": "In at 2.11 Å (5 O), In at 2.16 Å (5 O), In at 2.19 Å (6 O), In at 2.31 Å (6 O)", "from_the_defect_Å": 2.42, "in_the_perfect_film": "In at 2.14 Å (6 O), In at 2.14 Å (6 O), In at 2.16 Å (6 O), In at 2.26 Å (6 O)", "moved_from_there_Å": 0.27, "in_the_perfect_film_in_r²SCAN": {"C_Q_MHz": 1.63, "η": 0.42}, "C_Q_MHz": {"r²SCAN": -2.55, "LAK": -2.4, "HSE06": -2.61}, "η": {"r²SCAN": 0.9, "LAK": 0.94, "HSE06": 0.87}}, {"nucleus": "¹¹⁵In of atom 10", "is": "a metal with a share of the trapped electrons", "neighbours": "O at 2.09, 2.15, 2.21 and 2.34 Å; nearest metal Zn at 2.93 Å", "from_the_defect_Å": 2.01, "in_the_perfect_film": "O at 2.10, 2.13, 2.15, 2.16, 2.22 and 2.24 Å; nearest metal Zn at 2.92 Å", "moved_from_there_Å": 0.16, "s_electrons_gained_in_r²SCAN": 0.16, "in_the_perfect_film_in_r²SCAN": {"C_Q_MHz": 185, "η": 0.35}, "C_Q_MHz": {"r²SCAN": 109, "LAK": 118, "HSE06": 118}, "η": {"r²SCAN": 0.51, "LAK": 0.75, "HSE06": 0.69}}], "other_atoms_within_4_Å": {"columns": "the atom (and its neighbours), its distance from the defect in Å, C_Q in MHz in the perfect film in r²SCAN, the same here in r²SCAN, LAK and HSE06, and η here in r²SCAN", "rows": ["In 2 (5 O, was 6 O) 2.00 -297 132 130 141 0.86", "O 160 (In4) 2.35 -1.16 2.36 2.17 2.48 0.64", "In 42 (5 O, was 6 O) 2.49 -86 280 276 290 0.33", "O 153 (In3) 2.53 3.80 4.86 4.35 5.22 0.43", "O 124 (In3, was In3Zn) 2.55 3.24 4.54 4.19 4.77 0.29", "In 20 (5 O, was 6 O) 2.56 166 -152 -147 -163 0.82", "O 122 (In3Zn) 2.87 2.54 2.84 2.70 2.92 0.05", "O 85 (In4) 2.94 -2.35 2.24 2.10 2.30 0.58", "O 157 (In4) 3.27 1.89 2.24 2.09 2.34 0.54", "In 33 (6 O) 3.34 191 201 199 212 0.27", "O 149 (In2Zn2) 3.35 -1.97 2.41 2.15 2.44 0.55", "O 82 (In3Zn) 3.42 2.82 2.43 2.31 2.54 0.68", "In 18 (6 O) 3.68 120 -195 -192 -203 0.35", "In 45 (6 O) 3.79 214 171 169 179 0.71", "In 3 (5 O) 3.92 -161 -230 -228 -247 0.28"]}, "run_times": ["r²SCAN ground state, with core levels and field gradients, in VASP, 2 runs (167 to 168 atoms): 717 to 753 s each on 16 vCPUs (AMD EPYC).", "LAK ground state, with core levels and field gradients, in VASP (167 atoms): 1,007 s on 16 vCPUs (AMD EPYC).", "HSE06 ground state, with core levels and field gradients, in VASP (167 atoms): 2,978 s on 16 vCPUs (AMD EPYC)."]}